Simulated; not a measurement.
{"formula": "RbZn2InBr6", "space_group": "C2/c", "property": "relaxed structure and formation energy", "method": {"name": "r²SCAN+rVV10", "program": "dft"}, "notes": ["DFT took every step of the relaxation. No distortion of lower symmetry was looked for, except any that an order of spins or orbitals brings, so the crystal may be unstable against one.", "The hull is built from a list of measured and predicted phases of these elements, in the same method. Most of those were relaxed by a learned potential and then loosely by DFT, which in a few left the potential's cell as it was.", "A label such as Br1 counts that element's sites, in the structure's order.", "The formation energy is relative to bcc Rb, hcp Zn, fcc In and solid Br₂.", "Our list of phases has no other structure of this formula, so none was compared.", "The gap of a halide in r²SCAN+rVV10 is typically 25 to 35% too narrow, by our tests."], "caution": "Some of these results are doubtful; see the notes after them.", "values": {"formation_energy_eV_per_atom": -1.136, "energy_above_hull_meV_per_atom": 37, "cohesive_energy_eV_per_atom": 2.71, "band_gap_eV": 3.7, "gap_is_direct": false, "least_direct_gap_eV": 3.75, "density_g_per_cm3": 4.14, "volume_Å3_per_atom": 32.53, "magnetic_order": "none", "dimensions_of_bonding": 3, "is_polar": false, "nearest_neighbours_Å": {"Zn–Br": 2.38, "In–Br": 3.05, "Rb–Br": 3.41}, "neighbours": {"Rb": "8 Br at 3.41 to 3.71 Å", "Zn": "4 Br at 2.38 to 2.46 Å [ZnBr₄ tetrahedron, angles 94 to 122°]", "In": "4 Br (2 at 3.05 and 2 at 3.30 Å) [InBr₄, all to one side, with angles of 73, 82, 84 and 147°; 2 more Br at 3.88 Å]", "Br1": "1 Zn at 2.38 Å, 1 In at 3.05 Å (Zn–Br–In 89°) and 1 Rb at 3.71 Å", "Br2": "1 Zn at 2.40 Å, 1 In at 3.30 Å and 2 Rb at 3.43 and 3.44 Å", "Br3": "2 Zn at 2.45 and 2.46 Å (86° apart) and 1 Rb at 3.41 Å"}, "shortest_distances_of_other_pairs_Å": {"Zn–Zn": 3.36, "Zn–In": 3.84}, "lowest_mixture_of_other_formulas": [{"formula": "ZnBr2", "space_group": "I4_1/acd", "share_of_atoms": 0.45, "formation_energy_eV_per_atom": -1.011, "structure_is_from": "the Materials Project"}, {"formula": "Rb2ZnBr4", "space_group": "P2_1/m", "share_of_atoms": 0.35, "formation_energy_eV_per_atom": -1.627, "structure_is_by_analogy": true}, {"formula": "InBr", "space_group": "Cmcm", "share_of_atoms": 0.2, "formation_energy_eV_per_atom": -0.741, "structure_is_from": "the Materials Project"}], "energy_above_that_mixture_meV_per_atom": 37}, "structure": {"cell": {"a": 7.617, "b": 18.588, "c": 9.272, "beta": 82.31}, "sites": [["Rb", "4e", 0, 0.0866, 0.25], ["Zn", "8f", 0.1517, 0.3284, 0.4693], ["In", "4e", 0, 0.4868, 0.25], ["Br", "8f", 0.144, 0.3652, 0.0471], ["Br", "8f", 0.1749, 0.0641, 0.5706], ["Br", "8f", 0.2366, 0.2714, 0.6896]], "relaxed_in": "r²SCAN+rVV10", "before_relaxation": {"source": "a calculated one from the Alexandria database", "space_group": "C2/c", "cell": {"a": 10.502, "b": 15.35, "c": 10.452, "beta": 102.93}, "sites": [["Rb", "4e", 0, 0.0805, 0.25], ["Zn", "8f", 0.1663, 0.3567, 0.3268], ["In", "4e", 0, 0.592, 0.25], ["Br", "8f", 0.0398, 0.3752, 0.0905], ["Br", "8f", 0.2068, 0.0184, 0.5876], ["Br", "8f", 0.2333, 0.2822, 0.6805]]}}, "notes_on_the_results": {"notes": ["The crystal's relaxation moved far from the starting structure.", "Through its 4 Br, Zn shares edges with 1 Zn and 1 In. Through its 4 Br, In shares edges with 2 Zn. That count leaves out Rb.", "Started from a learned potential's guess instead, DFT relaxes the crystal into another form, which isn't clearly lower.", "No moments survive from a start with parallel spins.", "The band gap is indirect, from a point near k = (0.05, 0, −0.39) to a point near k = (0, 0.67, 0). The least direct gap lies at the zone-boundary point k = (0, 1, 0). Here k is in the reciprocal axes of the conventional cell."], "on_the_method": {"known_error": "On compounds with a large volume per atom in our tests, it missed measured formation enthalpies by 0.06 eV per atom and volumes by 1.7% on average. Its competing phases and elements may have used any of our builds. Put on one zero, their energies agreed within 0.13 meV per atom in nine of ten, but about one magnetic run in fifty ended in another state."}}, "run_times": {"relaxation_and_ground_state": ["The learned potential PET-MAD, first guess at the structure, which DFT may not use (20 atoms): 21 s on 4 vCPUs (Intel Xeon).", "r²SCAN+rVV10 single point, 4 runs (20 atoms): from 7 s (16 k-points, spin-polarised) to 14 s (60 k-points) on 16 vCPUs, summing to 42 s.", "r²SCAN+rVV10 relaxation, 5 runs (20 atoms): from 5 s (12 k-points, 2 steps) to 45 s (16 k-points, 13 steps) on 16 vCPUs, summing to 1.7 min.", "r²SCAN+rVV10 single point with band energies, 3 runs (20 atoms, 16 k-points): from 4 s (bands at 10 k-points) to 25 s (bands at 29 k-points) on 16 vCPUs, summing to 51 s.", "Together these used 53 vCPU-minutes."]}}